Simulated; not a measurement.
{"formula": "CdZnTe2", "space_group": "I-42d", "property": "effective masses", "method": {"name": "r²SCAN+rVV10 without spin–orbit coupling or phonons, as the bare bands' conductivity masses, averaged over each edge's carriers at 300 K", "program": "Our DFT code and BoltzTraP2 26.3.1", "known_error": "In our tests against HSE06 with spin–orbit coupling, r²SCAN's mean masses were 8% off for the electrons of 12 semiconductors and 13% off for the holes of nine, which were mostly too light."}, "notes": ["A carrier's mass is the harmonic mean over directions.", "The distance to the next band is the least at one k-point, among the states within 0.1 eV of the edge.", "Spin–orbit coupling on its heavy atoms can change the masses markedly.", "The remaining notes are on the crystal's structure and ground state.", "Only estimates put some other structures of this formula higher, so one may still be lower. They rest partly on a stored DFT result in VASP's r²SCAN+rVV10, shifted by a fit to the scale of our DFT code's r²SCAN+rVV10, and partly on a structure that a learned potential relaxed, and DFT didn't.", "The gap in r²SCAN+rVV10 is typically 20 to 30% too narrow, by our tests.", "With spin–orbit coupling a gap in r²SCAN+rVV10 is usually too narrow, so it needn't be nearer the real one than the gap without."], "structure": {"cell": {"a": 6.321, "c": 12.481}, "sites": [["Cd", "4a", 0, 0, 0], ["Zn", "4b", 0, 0, 0.5], ["Te", "8d", 0.2745, 0.25, 0.125]], "relaxed_in": "r²SCAN+rVV10", "starting_structure": "a calculated one from the Materials Project"}, "values": {"electron_mass_mₑ": 0.11, "electron_masses_by_direction_mₑ": {"in the ab plane": 0.11, "along c": 0.11}, "electron_density_of_states_mass_mₑ": 0.1, "effective_density_of_conduction_states_at_300_K_per_cm3": 8.4e+17, "conduction_bottom_at": "Γ", "distance_to_the_next_conduction_band_eV": 1.1, "hole_mass_mₑ": 0.54, "hole_masses_by_direction_mₑ": {"in the ab plane": 0.54, "along c": 0.53}, "hole_density_of_states_mass_mₑ": 1.2, "effective_density_of_valence_states_at_300_K_per_cm3": 3.1e+19, "valence_top_at": "Γ", "distance_to_the_next_valence_band_eV": 0.0}, "ground_state": {"method": "r²SCAN+rVV10", "program": "our DFT code", "energy_above_hull_meV_per_atom": 4, "magnetic_order": "none"}, "run_times": {"this_property": ["Our DFT code, r²SCAN+rVV10 single point with band energies (8 atoms, 36 k-points, bands at 27 k-points): 33 s on 4 vCPUs (AMD EPYC).", "Our DFT code, r²SCAN+rVV10 single point with band energies, 5 runs (8 atoms, 36 k-points): from 22 s (bands at 103 k-points) to 68 s (bands at 320 k-points) on 16 vCPUs, summing to 3.0 min.", "BoltzTraP2, band interpolation and Boltzmann transport (8 atoms, 4 bands, 610 irreducible k-points): 13 s on 4 vCPUs (AMD EPYC).", "Together these used 52 vCPU-minutes."]}}